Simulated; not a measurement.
{"formula": "Ca2ZnAl2", "space_group": "Immm", "property": "orbital make-up of the electronic states", "method": {"name": "r²SCAN, with Löwdin's projections of the states", "program": "our DFT code", "known_error": "In our tests on 61 crystals, our DFT code and VASP agreed within 0.05 eV on a centre and 1 point on a share nine times in ten, but another choice of orbitals often changes a share by 10 to 60% of itself, and typically moves a centre by 0.1 eV, or by 0.3 for an early metal's d and 0.7 for a metal's p."}, "notes": ["Our DFT code projects the states on free atoms' orbitals, made orthogonal by Löwdin's method, and our own script averages over energy, so counts and shares are approximate.", "A shell's centre is the mean energy of the middle 80% of its filled states, over all its element's atoms, and its marks are the means around their 10% and 90% points. Its count includes its share of the bonds, so a formally empty shell has one too.", "In our tests against measurement (in arXiv:1505.05245 and arXiv:2007.11150), r²SCAN put the d states of Zn and Cd 1.6 to 3.2 eV too high.", "Energies are from the Fermi level, and states are counted down to −17 eV. A shell may have gaps between its marks, so its centre is a mean and needn't be a level. Weight in a distant band can pull a mark far out, and the centre too.", "Densities of states are of both spins, and are converged to about 5%, except beside narrow peaks and in dips. Those at the Fermi level are averaged over about 0.1 eV, so beside a steep edge they take in its tail.", "The rest of the states lies in shells that aren't named, such as most elements' outer s, or in no orbital, as between the atoms. Most metals' empty p shells aren't projected on, so their neighbours' counts and shares take in part of that weight.", "The empty d shell of Ca is projected on for the shares, and not for the counts.", "The d shell of Ca is wide enough to take in part of the neighbours' states, so its weight at the Fermi level can be too high."], "values": {"filled_shells": {"Zn 3d": {"electrons_per_atom": 9.9, "centre_eV": -7.52, "lower_mark_eV": -7.8, "upper_mark_eV": -7.3}, "Al 3p": {"electrons_per_atom": 3.1, "centre_eV": -2.36, "lower_mark_eV": -5.7, "upper_mark_eV": -0.6}}, "states_at_the_fermi_level_per_eV_per_atom": 0.44, "mean_states_per_eV_per_atom_in_ranges_from_the_fermi_level": {"−1.5 to 0 eV": 0.48, "−0.3 to 0 eV": 0.44, "0 to 0.3 eV": 0.51, "0 to 1.5 eV": 0.62}, "shares_at_the_fermi_level_percent": {"Ca 3d": 46, "Al 3p": 31, "the rest": 23}, "states_at_the_fermi_level_per_eV_per_atom_of_its_element": {"Ca 3d": 0.5, "Zn 3d": 0.011, "Al 3p": 0.33}}, "structure": {"cell": {"a": 4.386, "b": 5.561, "c": 9.774}, "sites": [["Ca", "4i", 0, 0, 0.3031], ["Zn", "2b", 0, 0.5, 0.5], ["Al", "4g", 0, 0.252, 0]], "relaxed_in": "r²SCAN", "starting_structure": "a calculated one from the Alexandria database"}, "ground_state": {"method": "r²SCAN", "program": "our DFT code", "energy_above_hull_meV_per_atom": 60, "magnetic_order": "none"}, "notes_on_the_results": {"notes": ["Within 1.5 eV of the Fermi level the density of states, per eV and atom and averaged over about 0.1 eV, is highest (0.75) at +1.00 eV. Within 1.5 eV of the Fermi level it is lowest (0.42) at −0.90 eV."]}, "run_times": {"this_property": ["Our DFT code, r²SCAN single point with density of states, 2 runs (5 atoms, 9×9×9 k-mesh, 16×16×16 k-mesh for the density of states): 10 to 26 s each on 16 vCPUs.", "Of these, the runs added for the analysis of the shells (methods run: r²SCAN) used 6.9 vCPU-minutes.", "Of these, the runs added for the analysis of the Fermi level (methods run: r²SCAN) used 2.7 vCPU-minutes.", "A calculation may also rest on runs that weren't added for it."]}}